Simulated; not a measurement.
{"material": "amorphous Ta₀.₇Lu₀.₃O₂.₂ on GaN", "family": "amorphous insulators on GaN and silicon carbide", "design": {"channel": "GaN", "host": "Ta", "guest": "Lu", "share": 0.3, "nitrogen": 0}, "what": "one cell of amorphous Ta₀.₇Lu₀.₃O₂.₂", "formula": "Lu9Ta21O66", "method": "Quenched from the melt with the learned potential PET-MAD, which also gave the vibrations, and relaxed with its cell in r²SCAN (our DFT code). The gap with vibrations is from one snapshot, so its difference from the gap at rest is noisy. A gap is at Γ. It passes over one filled level for every 20 anions, and up to as many empty ones that are spread over fewer than ten atoms. The optical permittivity is from r²SCAN in VASP.", "check_against_measurements": {"summary": "Barriers for holes were compared with 18 photoemission values from three groups, mostly of simple oxides on GaN. A change of insulator within one group's values was 0.63 eV off, against 1.03 eV for predicting no change, but among the metal oxides alone it was hardly better than predicting no change. Barriers for electrons failed the same check (1.6 eV off, no better than no change), and oxynitrides, the interface's own dipole and the other properties are unchecked.", "properties": {"barrier for holes": {"bar": "missed, with an error in a change of 0.63 eV, where 0.5 was allowed and predicting no change gives 1.03", "least_change_taken_as_resolved": "0.65 eV"}}, "failed": {"barrier for electrons": "an error in a change of 1.63 eV, against a bar of 0.50 and 1.60 for predicting no change"}}, "known_limit": "Against 12 measured cases on GaN and SiC, ten of this method's conduction edges were within about 0.8 eV, as often high as low. MgO's was about 3 eV too low, and that of an oxide of Al and Ti 1.5 eV too high. So a change in the barrier for electrons between insulators was no better than predicting none.", "caveats": ["By our own rule, a cell is partly crystallised if its cations' strongest Bragg peak is over half a perfect crystal's. Glassy ones have 0.15 to 0.4 of it, and some lie between.", "The hybrid's gaps of these glasses can miss those of real films by about 2 eV either way. Silica's is 9.9 eV against a measured 8.9 (Afanas'ev and Stesmans, 2000), and MgO's barriers on GaN are 2.3 eV for holes and 0.1 for electrons, against a measured 1.2 and 2.8 (Supardan and colleagues, 2019)."], "quench_ps": 13.8, "partly_crystallised": false, "density_g_cm3": 7.758, "optical_permittivity_zz": 3.901, "gap_ev": {"r2scan": 3.997, "hse06": 5.109, "dielectric_dependent_pbe0": 5.938, "dielectric_dependent_pbe0_with_vibrations": 5.543}, "cations": {"Lu": {"anions_around": 6.556, "median_bond_angstrom": 2.267}, "Ta": {"anions_around": 5.619, "median_bond_angstrom": 1.966}}, "largest_force_left_ev_angstrom": 0.03, "structure_from_learned_potential": {"lattice_angstrom": [[11.078, 0.0, 0.0], [0.0, 11.078, 0.0], [0.0, 0.0, 11.078]], "sites_fractional": [["O", 0.7955, 0.0326, 0.2494], ["Lu", 0.8036, 0.6915, 0.8849], ["O", 0.2751, 0.2901, 0.4226], ["O", 0.1112, 0.2445, 0.6173], ["Ta", 0.2393, 0.4474, 0.3616], ["O", 0.905, 0.1472, 0.4334], ["O", 0.3872, 0.7714, 0.805], ["Ta", 0.5073, 0.6702, 0.8609], ["O", 0.6389, 0.7805, 0.83], ["O", 0.7983, 0.5048, 0.771], ["O", 0.3658, 0.5461, 0.9147], ["O", 0.597, 0.8779, 0.6163], ["O", 0.1675, 0.8533, 0.7886], ["O", 0.9242, 0.8912, 0.446], ["Lu", 0.2088, 0.1702, 0.973], ["Ta", 0.4818, 0.9498, 0.5035], ["O", 0.8344, 0.4711, 0.4006], ["O", 0.8536, 0.8, 0.7247], ["Ta", 0.9166, 0.3215, 0.3724], ["O", 0.7479, 0.2306, 0.9675], ["O", 0.2534, 0.113, 0.7927], ["O", 0.0487, 0.0173, 0.5949], ["Ta", 0.9674, 0.1666, 0.6187], ["Ta", 0.3169, 0.9497, 0.804], ["Ta", 0.0843, 0.8512, 0.9508], ["O", 0.1869, 0.3734, 0.9809], ["O", 0.9938, 0.7155, 0.8912], ["O", 0.8691, 0.2933, 0.2207], ["O", 0.011, 0.1768, 0.022], ["O", 0.4601, 0.2302, 0.2444], ["O", 0.624, 0.0148, 0.4315], ["O", 0.3596, 0.3792, 0.6581], ["Ta", 0.7643, 0.4044, 0.9266], ["Lu", 0.0169, 0.3645, 0.1033], ["O", 0.3438, 0.9995, 0.2236], ["Ta", 0.3077, 0.1359, 0.305], ["O", 0.9136, 0.1745, 0.7796], ["O", 0.5028, 0.2038, 0.698], ["Ta", 0.7262, 0.8961, 0.1541], ["O", 0.7449, 0.7351, 0.0783], ["O", 0.7708, 0.6459, 0.5259], ["O", 0.4087, 0.2344, 0.9828], ["O", 0.6516, 0.5647, 0.9252], ["O", 0.7992, 0.0279, 0.6002], ["Ta", 0.627, 0.5831, 0.1065], ["O", 0.7116, 0.0359, 0.8266], ["O", 0.7409, 0.824, 0.3246], ["O", 0.9771, 0.5552, 0.609], ["Ta", 0.796, 0.9961, 0.4132], ["Ta", 0.73, 0.9158, 0.71], ["Ta", 0.4019, 0.3263, 0.126], ["O", 0.2443, 0.2303, 0.1635], ["O", 0.2822, 0.742, 0.2132], ["O", 0.314, 0.4555, 0.212], ["O", 0.1472, 0.5925, 0.3358], ["Lu", 0.3058, 0.1959, 0.6131], ["Ta", 0.1143, 0.7006, 0.1934], ["O", 0.7696, 0.4781, 0.0833], ["Lu", 0.3818, 0.8637, 0.0935], ["O", 0.454, 0.8132, 0.4202], ["Ta", 0.0965, 0.9551, 0.4355], ["Lu", 0.5597, 0.1497, 0.878], ["O", 0.2019, 0.6994, 0.5896], ["O", 0.5675, 0.9194, 0.1404], ["Ta", 0.2023, 0.5449, 0.9499], ["Lu", 0.2762, 0.7345, 0.417], ["O", 0.9341, 0.662, 0.2691], ["Lu", 0.0477, 0.7132, 0.6952], ["Ta", 0.8789, 0.1087, 0.9377], ["Ta", 0.5323, 0.3761, 0.6924], ["O", 0.2474, 0.9178, 0.4903], ["O", 0.7969, 0.9841, 0.028], ["O", 0.3923, 0.9837, 0.6568], ["O", 0.3964, 0.1002, 0.4543], ["Ta", 0.796, 0.6581, 0.3563], ["O", 0.9808, 0.9735, 0.8924], ["O", 0.2053, 0.7176, 0.0084], ["Ta", 0.8267, 0.4923, 0.5968], ["O", 0.529, 0.4425, 0.1065], ["O", 0.9284, 0.3951, 0.9334], ["O", 0.1409, 0.0914, 0.3452], ["O", 0.6505, 0.4081, 0.5826], ["Lu", 0.3089, 0.5676, 0.6687], ["O", 0.2272, 0.9627, 0.9864], ["O", 0.5036, 0.5601, 0.7245], ["O", 0.0276, 0.8313, 0.1133], ["O", 0.8836, 0.3243, 0.5654], ["O", 0.6573, 0.6004, 0.2732], ["O", 0.1537, 0.5638, 0.7916], ["O", 0.4464, 0.9839, 0.911], ["O", 0.6063, 0.3502, 0.8436], ["O", 0.502, 0.6947, 0.0415], ["O", 0.0695, 0.3702, 0.3234], ["O", 0.0862, 0.55, 0.0981], ["O", 0.3328, 0.5372, 0.4688], ["O", 0.1092, 0.8179, 0.3351]]}, "structure_after_r2scan": {"lattice_angstrom": [[10.805, -0.198, 0.033], [-0.198, 10.822, 0.025], [0.033, 0.025, 11.775]], "sites_fractional": [["O", 0.7857, 0.0446, 0.2573], ["Lu", 0.8127, 0.7853, 0.92], ["O", 0.3008, 0.2786, 0.4306], ["O", 0.1244, 0.2438, 0.6233], ["Ta", 0.2529, 0.434, 0.3777], ["O", 0.9065, 0.1441, 0.4288], ["O", 0.3876, 0.7664, 0.7842], ["Ta", 0.5139, 0.6815, 0.8556], ["O", 0.6396, 0.8066, 0.8304], ["O", 0.7405, 0.4455, 0.7339], ["O", 0.3736, 0.5452, 0.907], ["O", 0.5833, 0.876, 0.6236], ["O", 0.1609, 0.8653, 0.7972], ["O", 0.9173, 0.8872, 0.4426], ["Lu", 0.2152, 0.1804, 0.9789], ["Ta", 0.4664, 0.9331, 0.511], ["O", 0.8272, 0.4596, 0.3999], ["O", 0.8559, 0.8187, 0.7278], ["Ta", 0.9236, 0.3164, 0.3729], ["O", 0.7498, 0.2356, 0.9494], ["O", 0.27, 0.1241, 0.8055], ["O", 0.051, 0.0159, 0.5848], ["Ta", 0.973, 0.1685, 0.6161], ["Ta", 0.3184, 0.9549, 0.8031], ["Ta", 0.0952, 0.8453, 0.961], ["O", 0.1795, 0.3808, 0.9836], ["O", 0.9917, 0.7093, 0.8983], ["O", 0.9195, 0.3104, 0.2198], ["O", 0.0034, 0.1869, 0.0024], ["O", 0.4801, 0.2197, 0.2493], ["O", 0.6175, 0.9934, 0.4372], ["O", 0.371, 0.3859, 0.667], ["Ta", 0.754, 0.4187, 0.8997], ["Lu", 0.984, 0.387, 0.0621], ["O", 0.3394, 0.985, 0.2318], ["Ta", 0.3213, 0.1259, 0.309], ["O", 0.9325, 0.1549, 0.772], ["O", 0.5175, 0.2065, 0.7044], ["Ta", 0.7174, 0.9131, 0.1627], ["O", 0.7494, 0.7497, 0.095], ["O", 0.7491, 0.6381, 0.5045], ["O", 0.4145, 0.2262, 0.0032], ["O", 0.6859, 0.5936, 0.9153], ["O", 0.796, 0.0331, 0.589], ["Ta", 0.6427, 0.5851, 0.0901], ["O", 0.7164, 0.0434, 0.8168], ["O", 0.7363, 0.823, 0.3173], ["O", 0.935, 0.5642, 0.6338], ["Ta", 0.7902, 0.9943, 0.4133], ["Ta", 0.7259, 0.9243, 0.7018], ["Ta", 0.4149, 0.3187, 0.142], ["O", 0.2555, 0.2225, 0.1728], ["O", 0.2732, 0.7332, 0.2057], ["O", 0.3392, 0.4428, 0.2389], ["O", 0.1505, 0.5727, 0.3314], ["Lu", 0.3215, 0.1965, 0.6146], ["Ta", 0.1026, 0.6872, 0.2099], ["O", 0.7801, 0.4733, 0.0631], ["Lu", 0.3727, 0.8588, 0.0924], ["O", 0.4503, 0.7861, 0.439], ["Ta", 0.0974, 0.9503, 0.4381], ["Lu", 0.5563, 0.1561, 0.8812], ["O", 0.1875, 0.696, 0.5921], ["O", 0.5546, 0.9216, 0.15], ["Ta", 0.2092, 0.5525, 0.9413], ["Lu", 0.2634, 0.7202, 0.4236], ["O", 0.9269, 0.6489, 0.2712], ["Lu", 0.0388, 0.7104, 0.7097], ["Ta", 0.8741, 0.1089, 0.9219], ["Ta", 0.546, 0.3839, 0.6983], ["O", 0.2544, 0.9105, 0.4871], ["O", 0.7737, 0.9911, 0.0263], ["O", 0.3792, 0.9908, 0.6562], ["O", 0.406, 0.0894, 0.4518], ["Ta", 0.7791, 0.6538, 0.3478], ["O", 0.9588, 0.9501, 0.9158], ["O", 0.2334, 0.7301, 0.9835], ["Ta", 0.8021, 0.4796, 0.5751], ["O", 0.531, 0.4478, 0.0911], ["O", 0.9223, 0.4124, 0.8908], ["O", 0.1461, 0.0871, 0.3518], ["O", 0.6251, 0.4055, 0.5581], ["Lu", 0.3162, 0.5803, 0.6722], ["O", 0.2231, 0.9747, 0.9935], ["O", 0.5194, 0.5701, 0.7298], ["O", 0.0373, 0.8188, 0.1126], ["O", 0.8833, 0.3173, 0.5624], ["O", 0.654, 0.5879, 0.2527], ["O", 0.1598, 0.5667, 0.7913], ["O", 0.4486, 0.9746, 0.9084], ["O", 0.5794, 0.358, 0.8626], ["O", 0.5136, 0.6967, 0.0255], ["O", 0.0831, 0.3598, 0.4004], ["O", 0.0901, 0.5613, 0.0899], ["O", 0.3298, 0.5364, 0.4831], ["O", 0.1045, 0.8093, 0.3415]]}, "run_times": ["r²SCAN and HSE06 on the channel's crystal in our DFT code (4 atoms): 11 s on 16 vCPUs (Intel Xeon).", "melt, quench and vibrations of the glass with PET-MAD, 6 runs (96 atoms): 981 to 3,598 s each on 4 vCPUs (AMD EPYC, Intel Xeon).", "r²SCAN relaxation of the glass in our DFT code, 6 runs (96 atoms): 207 to 634 s each on 16 vCPUs (AMD EPYC, Intel Xeon).", "levels of the glass in our DFT code, once with HSE06 and twice with dielectric-dependent PBE0, 6 runs (96 atoms): 291 to 834 s each on 16 vCPUs (AMD EPYC, Intel Xeon).", "melt and quench of the insulator on the channel with PET-MAD, 10 runs (273 atoms): 952 to 2,759 s each on 16 vCPUs (AMD EPYC, Intel Xeon).", "r²SCAN relaxation of the stack in our DFT code, 10 runs (363 atoms): 328 to 867 s each on 16 vCPUs (Intel Xeon)."]}